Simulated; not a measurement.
{"material": "amorphous SiO₂/largely crystalline HfO₂ with an oxide layer of 50% C and 50% Y", "family": "dipole layers between amorphous silica and largely crystalline hafnia", "design": {"dopant": "Y", "codopant": "C", "share": 50}, "added_cations_1e14_per_cm2": {"C": 3.63, "Y": 3.63}, "method": "Learned potentials made this structure. NEP89 quenched the two films, and PET-MAD relaxed them, and then, with every mass set to 25 u, melted the middle of the stack at 5000 K, held it at 3200 K for 4.5 ps, cooled it to 1400 K in 9 ps and then to 100 K, and relaxed it. r²SCAN at 500 eV (PAW, Γ point, dipole correction) then relaxed it for up to 12 steps, towards 0.12 eV/Å. Atoms tagged 0 stayed where the potentials put them, and those tagged 2 moved as one body. The undoped stacks' and crystalline oxides' values were calculated beforehand in the DFT code, with the same PAW files. A threshold shift is the vacuum step of a blank, which is the same stack with a layer of HfO₂, less this stack's. In trials with C alone, no chain of bonds joined the silica to the hafnia in 12 of 16 cells. The shift of such a cell is that of two separate faces with the oxide between them, and not of a bonded gate stack. About half of the carbon was free CO₂.", "check_against_measurements": "This method missed its check: for six elements, differences between mean shifts were 0.32 V off, where 0.25 was allowed and predicting no change gives 0.44. That supports a large change's direction, and not its size. The other quantities are unchecked. No measured shift was compared for C. Measured with Y alone, in other stacks: −0.14 V for 0.1 nm of its oxide, and −0.22 V for 0.7 nm (Zheng et al., IEEE Transactions on Electron Devices, 2022).", "limits": "There is no silicon channel, gate metal or fixed charge, and the layer was put at the interface by hand. The potentials have no explicit long-range electrostatics. PET-MAD's energies favour large dipoles more than r²SCAN's do, so it probably exaggerates differences between layers. The slab's free faces can set its gap. The melt's height is fixed by an assumed volume for each oxide, which the added thickness mostly repeats.", "note": "This is one small glass. Its step scatters from glass to glass by 0.6 to 1.2 V, depending on the layer, so only the mean of many is a prediction. A state's shares are as the DFT code divides it among the atoms, and another division would give other shares.", "zero_of_the_shifts": "The blank only adds HfO₂ to HfO₂, which should shift nothing, yet its vacuum step lies 0.26 ± 0.05 V from that of the stack with no layer, for an unknown cause. So the zero of these shifts is unsure by about that much, and those from the blank were mostly more negative than the measured ones.", "threshold_shift_of_all_cells_V": {"mean": -0.481, "standard_error": 0.088, "cells": 124, "mean_from_the_stack_with_no_layer": -0.215}, "r2SCAN": {"vacuum_step_hafnia_less_silica_eV": -1.744, "slab_gap_eV": 4.487, "highest_filled_state_shares": {"O": 0.95, "Si": 0.0, "Hf": 0.04, "C": 0.0, "Y": 0.0}, "lowest_empty_state_shares": {"O": 0.42, "Si": 0.0, "Hf": 0.57, "C": 0.0, "Y": 0.01}, "threshold_shift_V": -0.2, "largest_force_left_eV_per_angstrom": 0.256, "dopants": {"C": {"effective_coordination_number": 2.17, "oxygen_bond_angstrom": 1.188, "share_of_its_oxygens_on_Si": 0.0, "share_of_its_oxygens_on_Hf": 0.11}, "Y": {"effective_coordination_number": 5.44, "oxygen_bond_angstrom": 2.263, "share_of_its_oxygens_on_Si": 0.35, "share_of_its_oxygens_on_Hf": 0.4}}, "Si_O_Si_bridges": 43, "oxygens_on_one_Si": 10, "O_O_bonds": 0}, "structure_from_the_learned_potentials": {"cell_angstrom": [10.5, 10.5, 30.0], "elements": "O O O O O Si Si O Si Si Si Si O O O O O O Si O O O Si O Si Si O Si Si O O O O O O Si O O O O Si O O O O Si Si Si O O O Si Si Si O O O O O O O Si O O O Si O O Si Si O O Hf Hf O Hf Hf O Hf O O O O O Hf O O O O Hf O O Hf Hf Hf Hf Hf O Hf O O Hf Hf O O O O O O O O Hf O O Hf O Hf O O O O O Hf O O Hf O O O O O Hf O O O O Hf O Hf O O O Hf O C Y Y O Y C O O C C O Y O O O O O O O O O O", "tags": "1110001010101101001111000100110001011100111010110101001111011100011100002121211222111211111221211111222121112222222222212111111221222111211212221111111111111111111111", "positions_angstrom": [[7.201, 0.423, 9.999], [0.912, 7.986, 9.467], [9.35, 9.276, 13.127], [3.056, 2.138, 5.393], [9.836, 2.84, 7.686], [6.588, 8.017, 8.643], [7.855, 8.546, 13.252], [6.633, 6.939, 7.439], [2.548, 8.2, 9.362], [5.746, 5.693, 6.951], [5.25, 4.389, 11.072], [9.728, 3.36, 6.132], [9.442, 9.794, 10.559], [2.295, 4.844, 17.39], [7.892, 8.933, 8.488], [3.012, 1.454, 11.243], [4.562, 0.267, 6.56], [6.863, 2.815, 7.626], [7.662, 6.437, 11.048], [1.316, 3.167, 12.138], [8.369, 1.042, 12.216], [6.684, 7.324, 10.093], [1.737, 2.535, 6.227], [1.404, 1.349, 7.303], [3.181, 6.99, 6.806], [0.285, 6.517, 9.936], [0.522, 5.616, 8.635], [4.098, 9.515, 7.427], [9.616, 10.461, 12.043], [2.972, 5.964, 13.041], [2.936, 9.624, 8.579], [5.341, 8.984, 8.316], [10.031, 4.957, 6.257], [0.573, 0.64, 12.14], [1.696, 6.51, 6.405], [1.379, 1.808, 11.283], [3.096, 7.862, 10.872], [7.587, 2.892, 16.249], [3.284, 7.019, 8.441], [5.412, 4.876, 8.312], [4.18, 1.894, 12.307], [0.676, 1.766, 9.787], [6.743, 5.065, 11.263], [1.871, 3.975, 6.995], [4.558, 3.526, 12.326], [6.883, 3.196, 6.031], [2.894, 6.322, 11.482], [3.975, 4.517, 17.304], [3.531, 8.483, 6.304], [1.327, 5.976, 11.059], [0.426, 2.668, 5.271], [1.038, 3.588, 17.175], [5.512, 3.273, 8.426], [0.095, 1.511, 8.259], [9.199, 6.37, 10.395], [7.882, 7.084, 12.512], [4.088, 5.458, 10.732], [7.449, 8.419, 14.783], [6.562, 4.777, 5.902], [5.58, 1.143, 12.054], [6.859, 9.445, 12.302], [8.5, 10.171, 9.29], [9.449, 0.382, 8.161], [4.343, 6.039, 6.226], [8.344, 2.953, 5.424], [6.954, 0.42, 11.63], [5.445, 3.123, 10.026], [5.148, 5.603, 17.271], [0.892, 5.282, 7.097], [4.426, 1.811, 6.184], [4.299, 2.592, 7.607], [5.72, 2.302, 5.336], [7.413, 1.824, 24.299], [0.424, 3.093, 20.544], [2.16, 0.681, 24.718], [0.418, 8.228, 20.561], [3.912, 1.831, 24.298], [5.655, 9.497, 21.095], [8.882, 0.121, 19.128], [2.157, 5.934, 24.726], [0.41, 3.084, 22.72], [9.16, 8.374, 24.668], [2.086, 7.044, 21.011], [9.221, 7.014, 20.304], [3.943, 2.866, 20.582], [5.665, 0.68, 24.722], [2.319, 4.282, 21.009], [7.226, 6.876, 18.71], [0.42, 9.823, 19.12], [7.506, 2.969, 20.522], [9.448, 1.779, 20.164], [0.408, 5.609, 22.912], [3.908, 7.084, 24.296], [2.275, 0.335, 19.353], [9.161, 9.742, 23.189], [5.74, 5.594, 19.287], [7.436, 8.036, 20.545], [5.696, 4.238, 20.96], [9.177, 5.658, 18.553], [5.747, 6.974, 20.845], [9.158, 5.932, 24.729], [0.41, 1.827, 24.299], [5.662, 9.745, 23.193], [5.632, 1.73, 20.937], [5.66, 5.936, 24.726], [2.157, 9.553, 21.015], [9.266, 7.058, 17.066], [2.139, 1.754, 20.758], [7.413, 0.359, 22.901], [5.66, 3.122, 24.673], [9.161, 3.119, 24.682], [2.159, 9.748, 23.19], [2.157, 8.375, 24.662], [0.409, 8.335, 22.709], [7.411, 7.081, 24.298], [0.409, 0.362, 22.904], [9.16, 4.491, 23.207], [7.42, 3.082, 22.72], [5.656, 8.377, 24.668], [3.992, 1.494, 18.91], [3.911, 8.336, 22.71], [1.566, 2.904, 15.783], [2.152, 5.715, 19.495], [0.884, 7.225, 18.786], [3.525, 1.809, 13.802], [5.592, 0.316, 19.542], [1.194, 2.513, 18.433], [7.415, 8.331, 22.712], [3.909, 5.608, 22.913], [7.263, 1.444, 19.019], [3.914, 0.362, 22.906], [5.66, 4.496, 23.204], [2.162, 3.122, 24.674], [9.12, 4.052, 21.181], [0.305, 4.825, 19.528], [7.547, 4.38, 19.041], [0.408, 7.083, 24.296], [9.069, 9.857, 17.258], [3.924, 8.118, 20.65], [9.159, 0.676, 24.72], [9.046, 9.514, 20.93], [7.412, 5.608, 22.912], [2.157, 4.495, 23.202], [3.912, 3.084, 22.716], [9.742, 4.846, 14.213], [7.504, 8.297, 16.9], [0.391, 8.545, 17.133], [1.693, 8.936, 14.097], [3.408, 1.498, 15.934], [6.793, 2.067, 16.261], [4.206, 3.421, 16.186], [2.629, 8.187, 16.659], [2.78, 9.0, 13.682], [3.061, 9.354, 16.677], [3.907, 9.533, 19.188], [2.402, 3.994, 13.735], [8.662, 4.48, 14.107], [2.172, 10.329, 17.112], [4.075, 4.123, 18.941], [3.861, 9.112, 13.3], [7.136, 9.411, 19.003], [0.345, 5.225, 14.301], [4.167, 9.788, 16.269], [3.902, 6.696, 19.23], [10.13, 4.375, 17.151], [6.002, 1.202, 16.27]]}, "structure_after_r2SCAN": {"cell_angstrom": [10.5, 10.5, 30.0], "elements": "O O O O O Si Si O Si Si Si Si O O O O O O Si O O O Si O Si Si O Si Si O O O O O O Si O O O O Si O O O O Si Si Si O O O Si Si Si O O O O O O O Si O O O Si O O Si Si O O Hf Hf O Hf Hf O Hf O O O O O Hf O O O O Hf O O Hf Hf Hf Hf Hf O Hf O O Hf Hf O O O O O O O O Hf O O Hf O Hf O O O O O Hf O O Hf O O O O O Hf O O O O Hf O Hf O O O Hf O C Y Y O Y C O O C C O Y O O O O O O O O O O", "tags": "1110001010101101001111000100110001011100111010110101001111011100011100002121211222111211111221211111222121112222222222212111111221222111211212221111111111111111111111", "positions_angstrom": [[7.253, 0.493, 9.945], [0.918, 7.992, 9.458], [9.389, 9.24, 13.039], [3.056, 2.138, 5.393], [9.836, 2.84, 7.686], [6.588, 8.017, 8.643], [7.876, 8.56, 13.131], [6.633, 6.939, 7.439], [2.548, 8.21, 9.348], [5.746, 5.693, 6.951], [5.265, 4.413, 11.025], [9.728, 3.36, 6.132], [9.469, 9.786, 10.515], [2.74, 5.212, 17.11], [7.892, 8.933, 8.488], [3.074, 1.434, 11.192], [4.562, 0.267, 6.56], [6.863, 2.815, 7.626], [7.678, 6.422, 11.015], [1.385, 3.138, 12.105], [8.437, 1.033, 12.184], [6.69, 7.315, 10.082], [1.737, 2.535, 6.227], [1.404, 1.349, 7.303], [3.181, 6.99, 6.806], [0.302, 6.524, 9.929], [0.522, 5.616, 8.635], [4.098, 9.515, 7.427], [9.673, 10.446, 11.99], [3.043, 6.094, 13.009], [2.936, 9.624, 8.579], [5.341, 8.984, 8.316], [10.031, 4.957, 6.257], [0.649, 0.588, 12.111], [1.696, 6.51, 6.405], [1.438, 1.783, 11.257], [3.124, 7.912, 10.847], [8.171, 3.353, 15.801], [3.284, 7.019, 8.441], [5.412, 4.876, 8.312], [4.244, 1.898, 12.242], [0.688, 1.748, 9.783], [6.762, 5.056, 11.216], [1.871, 3.975, 6.995], [4.582, 3.549, 12.274], [6.883, 3.196, 6.031], [2.932, 6.381, 11.447], [4.434, 4.932, 16.935], [3.531, 8.483, 6.304], [1.367, 6.0, 11.041], [0.426, 2.668, 5.271], [1.483, 3.96, 16.953], [5.512, 3.273, 8.426], [0.095, 1.511, 8.259], [9.219, 6.364, 10.384], [7.886, 7.069, 12.476], [4.098, 5.476, 10.698], [7.422, 8.536, 14.64], [6.562, 4.777, 5.902], [5.664, 1.184, 12.014], [6.91, 9.444, 12.147], [8.511, 10.172, 9.268], [9.449, 0.382, 8.161], [4.343, 6.039, 6.226], [8.344, 2.953, 5.424], [7.018, 0.453, 11.568], [5.446, 3.118, 10.017], [5.614, 6.009, 16.931], [0.892, 5.282, 7.097], [4.426, 1.811, 6.184], [4.299, 2.592, 7.607], [5.72, 2.302, 5.336], [7.903, 2.22, 23.948], [0.901, 3.49, 20.212], [2.65, 1.077, 24.367], [0.899, 8.644, 20.217], [4.402, 2.227, 23.947], [6.164, 9.884, 20.743], [9.367, 0.516, 18.765], [2.647, 6.33, 24.375], [0.9, 3.48, 22.368], [9.65, 8.77, 24.316], [2.566, 7.446, 20.697], [9.713, 7.416, 19.979], [4.421, 3.258, 20.22], [6.155, 1.076, 24.37], [2.821, 4.674, 20.65], [7.712, 7.235, 18.41], [0.894, 10.248, 18.787], [7.996, 3.342, 20.16], [9.91, 2.18, 19.824], [0.898, 6.005, 22.56], [4.398, 7.48, 23.945], [2.736, 0.715, 19.052], [9.651, 10.138, 22.838], [6.21, 5.96, 18.947], [7.916, 8.424, 20.221], [6.164, 4.627, 20.616], [9.635, 6.028, 18.246], [6.23, 7.354, 20.51], [9.648, 6.328, 24.378], [0.899, 2.223, 23.948], [6.152, 10.141, 22.842], [6.099, 2.11, 20.558], [6.15, 6.332, 24.374], [2.623, 9.946, 20.689], [9.758, 7.429, 16.786], [2.655, 2.138, 20.451], [7.903, 0.755, 22.55], [6.15, 3.518, 24.322], [9.651, 3.515, 24.33], [2.649, 10.144, 22.838], [2.647, 8.771, 24.311], [0.899, 8.731, 22.358], [7.901, 7.477, 23.947], [0.899, 0.758, 22.552], [9.65, 4.887, 22.855], [7.91, 3.478, 22.369], [6.146, 8.773, 24.317], [4.455, 1.866, 18.492], [4.401, 8.732, 22.358], [1.964, 3.171, 15.623], [2.611, 6.142, 19.176], [1.403, 7.663, 18.463], [3.651, 1.829, 13.748], [6.072, 0.696, 19.178], [1.653, 2.899, 18.212], [7.905, 8.727, 22.36], [4.399, 6.004, 22.562], [7.738, 1.826, 18.644], [4.404, 0.758, 22.554], [6.15, 4.892, 22.852], [2.652, 3.518, 24.322], [9.589, 4.455, 20.818], [0.789, 5.242, 19.227], [8.008, 4.737, 18.689], [0.898, 7.479, 23.944], [9.554, 10.219, 16.914], [4.416, 8.487, 20.323], [9.649, 1.072, 24.368], [9.529, 9.912, 20.581], [7.902, 6.004, 22.561], [2.647, 4.891, 22.851], [4.402, 3.48, 22.365], [9.884, 4.63, 13.469], [7.958, 8.634, 16.646], [0.882, 8.919, 16.762], [1.382, 8.752, 14.326], [3.945, 1.856, 15.864], [7.342, 2.561, 15.755], [4.577, 3.882, 15.754], [3.234, 8.551, 16.368], [2.397, 9.007, 13.798], [3.647, 9.715, 16.461], [4.375, 9.92, 18.905], [2.583, 4.069, 13.624], [8.91, 4.142, 13.099], [2.682, 10.662, 16.826], [4.614, 4.455, 18.544], [3.387, 9.298, 13.301], [7.625, 9.795, 18.668], [0.355, 5.149, 13.86], [4.781, 10.194, 16.187], [4.383, 7.058, 18.914], [10.57, 4.72, 16.904], [6.518, 1.728, 15.706]]}, "run_times": ["melt and quench of 2 cells with the learned potential PET-MAD, 64 runs (166 atoms): 2,106 to 6,745 s each on 4 vCPUs (AMD EPYC, Intel Xeon).", "r²SCAN relaxation, 125 runs (166 atoms): 161 to 999 s each on 16 vCPUs (AMD EPYC, Intel Xeon).", "HSE06 single point, 4 runs (166 atoms): 435 to 1,223 s each on 16 vCPUs (AMD EPYC, Intel Xeon)."]}